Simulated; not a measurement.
{"formula": "Au5In6", "space_group": "C2/m", "property": "electric field gradients and quadrupole couplings", "method": {"name": "r²SCAN", "program": "dft", "known_error": "These runs use's own PAW data, which differ from the ground state's."}, "notes": ["The gradients are for atoms at rest. Vzz is the tensor's principal value of largest size. A coupling is the size of eQVzz/h, for the isotope's tabulated quadrupole moment Q (Stone, IAEA, INDC(NDS)-0833, 2021). A site's number counts its element's sites in the structure's order.", "Spin–orbit coupling is left out, which can move the gradients at and beside Au and In. In our tests it moved some heavy elements' by next to nothing, and Bi's in Bi₂Se₃ by over half."], "caution": "Some of these results are doubtful; see the notes after them.", "structure": {"cell": {"a": 6.617, "b": 11.717, "c": 7.259, "beta": 106.44}, "sites": [["Au", "2a", 0, 0, 0], ["Au", "4g", 0, 0.3731, 0], ["Au", "4h", 0, 0.184, 0.5], ["In", "4i", 0.2118, 0, 0.7092], ["In", "8j", 0.2175, 0.1847, 0.2164]], "relaxed_in": "r²SCAN", "starting_structure": "a calculated one from the Alexandria database"}, "values": {"sites": {"Au1": {"Vzz_1e21_V_per_m2": 11.3, "asymmetry": 0.38, "Vzz_axis": "at 86° to its shortest bond (to In)", "isotope": "197Au", "quadrupole_coupling_size_MHz": 149, "highest_NQR_line_MHz": 76.2}, "Au2": {"Vzz_1e21_V_per_m2": -10.4, "asymmetry": 0.66, "Vzz_axis": "along b (towards a neighbouring Au)", "isotope": "197Au", "quadrupole_coupling_size_MHz": 137, "highest_NQR_line_MHz": 73.3}, "Au3": {"Vzz_1e21_V_per_m2": -5.27, "asymmetry": 0.69, "Vzz_axis": "at 55° to its shortest bond (to In)", "isotope": "197Au", "quadrupole_coupling_size_MHz": 69.7, "highest_NQR_line_MHz": 37.5}, "In1": {"Vzz_1e21_V_per_m2": 13.5, "asymmetry": 0.28, "isotope": "115In", "quadrupole_coupling_size_MHz": 251, "highest_NQR_line_MHz": 41.6}, "In2": {"Vzz_1e21_V_per_m2": 7.54, "asymmetry": 0.84, "isotope": "115In", "quadrupole_coupling_size_MHz": 141, "highest_NQR_line_MHz": 22.0}}}, "ground_state": {"method": "r²SCAN", "program": "dft", "energy_above_hull_meV_per_atom": 97, "magnetic_order": "none"}, "notes_on_the_results": {"notes": ["By Löwdin's projections in the DFT code, Au1's d orbitals hold 9.66 electrons, and dxy + dx²−y² − (dxz + dyz)/2 − dz² is −0.02, with z along the axis of Vzz; Au2's d orbitals hold 9.66 electrons, and dxy + dx²−y² − (dxz + dyz)/2 − dz² is +0.01, with z along the axis of Vzz; Au3's d orbitals hold 9.64 electrons, and dxy + dx²−y² − (dxz + dyz)/2 − dz² is +0.03, with z along the axis of Vzz. These counts move charge from anions to cations, so they compare only between sites with like neighbours, and to about 0.03 electron. A positive imbalance makes Vzz more positive, but uneven p orbitals, which aren't counted, often outweigh it.", "The gradient at Au1, Au2 and Au3 is less sure than the known error says. Those of linear gold(I) were 11 to 38% too small, and those of square-planar gold(III) up to 1.9 mm/s off, most of all where the measured one is near zero.", "At In1 and In2, a coarser mesh of k-points may change the gradient by up to a quarter, or by 0.04 × 10²¹ V/m² where it is small.", "Where the asymmetry is near 1, Vzz's sign and axis say little."]}, "run_times": {"this_property": ["r²SCAN single point with electric field gradients (11 atoms, 800 k-points): 20 s on 16 vCPUs (Intel Xeon).", "r²SCAN single point with electric field gradients on a coarser k-mesh as a check (11 atoms, 360 k-points): 30 s on 4 vCPUs (Intel Xeon).", "r²SCAN single point (11 atoms, 360 k-points): 63 s on 16 vCPUs (Intel Xeon).", "Together these used 24 vCPU-minutes."]}}